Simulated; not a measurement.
{"formula": "LaSc5In4", "space_group": "P4/mmm", "property": "Bader charges", "method": {"name": "r²SCAN, with Bader's analysis of the density", "program": "our DFT code", "known_error": "In our tests on over 100 crystals, our DFT code's and VASP's mean charges of an element differed by 0.01 e in the median, and by about 0.3 e at most, in perchlorates, where our DFT code's match a calculation with all the electrons."}, "notes": ["Sites are numbered by element in the order of the structure's list, and are given only where an element's atoms differ by 0.05 e or more.", "A Bader charge is not an oxidation state: in a salt it's usually smaller, and in an alloy it also counts how the atoms share the space.", "Our own script averages the atoms' charges, and gives any maximum of the density on a bond between two like atoms of a non-metal or metalloid to those atoms.", "Electrons between the atoms, as in an electride, count as an atom's unless the density has a maximum there.", "The remaining notes are on the crystal's structure and ground state.", "r²SCAN can give a metal moments that are too large, or that the real one lacks, and can choose the wrong order."], "caution": "The crystal's structure or ground state is in some doubt; see the notes after the results.", "values": {"mean_charges_e": {"La": -0.29, "Sc": 1.15, "In": -1.36}, "charges_of_unlike_sites_e": {"Sc1": 1.29, "Sc2": 0.93, "Sc3": 1.29, "In1": -1.42, "In2": -1.3}, "mean_basin_volumes_Å3": {"La": 34.1, "Sc": 15.2, "In": 32.1}}, "structure": {"cell": {"a": 3.356, "c": 21.193}, "sites": [["La", "1a", 0, 0, 0], ["Sc", "1d", 0.5, 0.5, 0.5], ["Sc", "2h", 0.5, 0.5, 0.121], ["Sc", "2h", 0.5, 0.5, 0.3088], ["In", "2g", 0, 0, 0.2132], ["In", "2g", 0, 0, 0.4041]], "relaxed_in": "r²SCAN", "starting_structure": "a calculated one from the Alexandria database"}, "ground_state": {"method": "r²SCAN", "program": "our DFT code", "energy_above_hull_meV_per_atom": 111, "magnetic_order": "ferrimagnetic", "kind_of_order_is_decided_in_this_method": false}, "notes_on_the_results": {"notes": ["The remaining notes are on the crystal's structure and ground state.", "In its magnetic order, a distortion shifts atoms by up to 0.03 Å, which is averaged out in the structure that is given."]}, "run_times": {"this_property": ["Our DFT code, r²SCAN single point with Bader charges (10 atoms, 484 k-points, spin-polarised): 58 s on 16 vCPUs (AMD EPYC)."]}}